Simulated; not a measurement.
{"film": "amorphous In–Ga–Zn oxide (In:Ga:Zn = 5:1:3)", "defect": "one added O", "series": "Added O atoms in amorphous In–Ga–Zn oxide (In:Ga:Zn = 5:1:3), from site to site", "method": "Plane-wave PAW DFT in our DFT code, at the one k-point (¼, ¼, ¼) and at the film's own fixed lattice. r²SCAN found the structures, with the middle of a smooth cutoff at 330 eV in the searches and then at 540 eV. HSE06, DD-PBE0 and HISS are single points at those structures, at 510 eV. DD-PBE0 has 1/ε∞ = 0.255 of exact exchange, by the film's calculated ε∞, and HISS is a double range-separated hybrid. An even number of electrons was relaxed without spin, and then tested for a lower magnetic state in r²SCAN, but in the hybrids only at a peroxide's saddles with a narrow gap. \"HSE06, relaxed\" is no single point, but has each structure converged again in HSE06. At each charge DFT relaxed starting structures about the site. Where a first round of those gave a form of the wanted sort, with an even number of electrons, a learned potential proposed more. The lowest form of that sort was taken, which needn't be the lowest in the cell. Where hops were searched, it then settled, step by step, into any lower minimum that it reaches with its charge kept, either over less than 0.2 eV or, if that minimum is no hop away, by a way no higher than its lowest hop. The film wasn't annealed about it. At −2 the added O is an oxide ion like the rest, and is taken to be the one that is left over when all O are matched to the perfect film's sites by the least movement. At 0 two O are bonded, as a peroxide. The first starts lay within about 3.5 Å of the chosen O, and were followed wherever they relaxed to. The charge −1, which has one hole within 4.2 Å of the added O, was searched from their forms. A single hole counts as trapped if two atoms have at least 0.45 of its spin in r²SCAN, by Hirshfeld's moments. r²SCAN tends to spread a hole, and to distort the film too little about it. It may find none where a hybrid would, and the hybrids' single points may bind one too weakly. That, or a missed form, would make the correlation energy U too low. So a hole was also relaxed in HSE06 directly, with the metals pushed back from one O near the defect, and the spin set there. It began from r²SCAN's lowest minimum, or from the form with no hole, and r²SCAN's starts may include its result. In \"HSE06, relaxed\", levels and comparisons between sites take the lower of the two forms, unless that hole went over 4.2 Å away. Where it's over 0.1 eV the lower, those comparisons leave out the other methods' values that involve this charge, as a film's means always do. They leave out those values in every method where HSE06's hole didn't stay at the defect, and r²SCAN's lies over 0.2 eV above one that spread or went elsewhere. A formation energy has the Fermi level at the same method's conduction edge, counts O from ½O₂ at rest, and has Kumagai and Oba's correction for a charge's images. A level (q/q′) is the Fermi level at which those charges' lowest forms tie. Unless they say otherwise, levels are counted from the same method's conduction edge in the perfect cell, with its atoms at rest, so a positive one is in the band. The valence edge is that cell's highest filled level, and a level under it means that the holes would rather be in the band. Two charges' forms may lie at different places, and what is calculated from both then includes the energy of that move. The edges are from a 2×2×2 mesh through Γ. Electrons that spread over more than a quarter of the atoms are the band's, and give no value. Atoms' charges and spins, lengths and harmonic wavenumbers are r²SCAN's, the last with all but the defect's own atoms held. A free energy adds the ideal gases, those atoms' modes and an O₂'s spin states, less the chosen O's three modes for each O of the film that those atoms include or replace, and no other change in the film's vibrations or edges. To see whether the glass itself had relaxed, each of r²SCAN's forms was undone and relaxed, which can miss a gain. A form one hop away wasn't, and may include one. It's the end of a hop that was recorded, and others may end lower. In, Ga and Zn count as bonded to O, F or N within 2.65, 2.35 and 2.5 Å, and to Cl within 0.35 more. Two anions are bonded within 2.1 Å, or 2.3 with Cl. A metal's count of O leaves out an added O₂. Its bond to O is broken or made if it passes that length by 0.15 Å on both sides. Coordinates are in Å from the middle of the defect's anions, or from the O that has most of a lone hole, as are a form's distances to the chosen site and to other forms. The film's change leaves out any atom that is added or taken out, with its bonds.", "film's_making": "The film is modelled by 6 cubic, periodic and stoichiometric cells of 168 atoms, with no surface and no hydrogen of their own. A learned potential cooled each from a melt, at 10 K/ps from 1,900 to 700 K, at no pressure. 2 more of this film's cells were dropped for beginning to crystallise. r²SCAN relaxed the cells to zero pressure, though a cube keeps a shear stress of about 1 GPa, and aged them: it put a vacancy (neutral, and +2) or a proton at each O, or a hydride beside each metal atom, relaxed, undid that and relaxed again, and kept any form that was over 0.04 eV lower with no O–O or metal–metal bond. A wider search can still find lower ones. A sputtered or ALD film isn't made so, and its structure may differ.", "known_errors": "At 30 sites of ten such defects in three compositions, r²SCAN's search was repeated with up to twice the starts and other random shakes. Of their 55 forms, 51 kept their energy within 0.05 eV. The other four differed by 0.3 to 0.5 eV (20 to 35% of r²SCAN's mean gap), two each way, so a search can miss a lower form. In cells four times as large, relaxed again in r²SCAN at the lower cutoff and with no new search, 55 formation energies moved by 0.13 eV, and 39 levels by 0.12 (root mean squares; both about 9% of that gap). Those of charged added O, of two holes and of two trapped electrons moved by up to 0.5. At the same structures, 16 r²SCAN levels differed in VASP by 0.04 eV, and 47 formation energies by 0.08 (root mean squares; 3 and 6% of that gap). From each method's conduction edge, 27 two-electron levels of added O, and of N, F or Cl in an O's place, lay on average 0.60 eV higher in r²SCAN than in the RPA with G₀W₀'s edge, and 0.42 higher in HSE06 (20 and 14% of G₀W₀'s gap). DD-PBE0's and HISS's differed from the RPA's by 2 and 4% of it (root mean squares).", "lab_check": "No energy or level of this defect in an amorphous film was compared with a measurement, so those and their trends with composition are unchecked. We found no sound measured energy of a peroxide of In, Ga or Zn. In crystals, the enthalpies of making Li₂O₂, SrO₂ and BaO₂ from their metals' oxides and O₂ were compared with measured ones, at 298 K and with r²SCAN's harmonic modes. HSE06's were too high by 0.29 eV for each added O (a root mean square; 49% of their size), which misses our bar of 0.2 eV, DD-PBE0's by 49%, HISS's by 41% and r²SCAN's by 27%. HSE06's changes between metals were off by 17% of the measured changes, within our bar of 50%. HSE06's gap of amorphous InGaZnO₄ is 21% under measured ones, and DD-PBE0's and HISS's are 8 to 9% over.", "cell": {"atoms": "In40 Ga8 Zn24 O96", "side_Å": 12.89, "film's_density_g/cm³": 6.31}, "site": "cell 1, site 163, an O that was chosen at random, apart from its cell's others", "cell's_gap_eV": {"r²SCAN": 1.08, "HSE06": 2.11, "DD-PBE0": 2.85, "HISS": 3.04, "HSE06, relaxed": 2.16}, "calculated_static_permittivity_in_the_correction": 14.3, "charges": [{"charge": "0", "starting_structures": "51", "it_is": "a peroxide ion", "bonds": ["O–O at 1.473 Å"], "its_anions": [{"atom": "O", "its_metals_(and_how_many_O_each_has)": "In at 2.17 Å (6 O), In at 2.21 Å (6 O)", "Bader_charge_e": -0.7}, {"atom": "O", "its_metals_(and_how_many_O_each_has)": "Zn at 2.00 Å (4 O), Zn at 2.07 Å (5 O), Zn at 2.19 Å (5 O)", "Bader_charge_e": -0.71}], "from_the_chosen_site_Å": 3.57, "film's_change": {"furthest_move": "Zn by 0.53 Å", "move_over_0.5_Å": "1 Zn", "bonds_broken": "1 In–O and 2 Zn–O", "bonds_made": "1 In–O and 1 Zn–O"}, "atoms_within_3.5_Å_xyz": "O 0.36 -0.64 0.08; O -0.36 0.64 -0.08; Zn -1.93 0.07 1.15; Zn 1.08 1.93 0.43; In 2.21 -0.66 -1.06; In -0.67 -2.50 -0.52; Zn -0.41 1.70 -2.00; O 0.82 0.23 -2.59; O -2.48 -1.32 -0.19; O 2.78 1.29 -0.23; O -1.85 2.03 1.68; O -1.36 -0.54 2.90; O 0.07 -2.99 1.42; O 1.23 -2.63 -1.60; Zn -3.02 0.38 -1.35; O 0.28 3.33 -0.76; O 2.05 -0.38 2.76", "its_own_atoms'_wavenumbers_cm⁻¹": [910, 465, 416, 360, 294, 221], "highest_filled_Kohn–Sham_level,_where_it's_over_the_valence_edge_and_lies_at_the_defect,_from_the_conduction_edge_eV": {"r²SCAN": -0.84, "HSE06": -1.95, "HSE06, relaxed": -1.88}, "formation_energy_eV": {"r²SCAN": 0.57, "HSE06": 0.83, "DD-PBE0": 0.82, "HISS": 0.83, "HSE06, relaxed": 0.82}, "to_add_for_a_free_energy_eV": {"against": "0.2 bar of O₂"}}, {"charge": "−1", "starting_structures": "9, of which 7 trapped their charge on other atoms", "its_anions": [{"atom": "O", "its_metals_(and_how_many_O_each_has)": "Ga at 2.06 Å (5 O), Zn at 2.10 Å (5 O), In at 2.17 Å (6 O)", "Bader_charge_e": -0.97, "spin": 0.56}], "atoms_with_at_least_0.1_of_the_hole's_spin": [{"atom": "O", "its_metals_(and_how_many_O_each_has)": "Ga at 2.06 Å (5 O), Zn at 2.10 Å (5 O), In at 2.17 Å (6 O)", "Bader_charge_e": -0.97, "spin": 0.56, "is_the_defect's_own_atom": true}, {"atom": "O", "its_metals_(and_how_many_O_each_has)": "Ga at 1.89 Å (5 O), In at 2.15 Å (6 O), In at 2.22 Å (6 O)", "Bader_charge_e": -1.1, "spin": 0.34, "from_the_first_Å": 2.35, "is_the_defect's_own_atom": false}], "from_the_chosen_site_Å": 4.79, "film's_change": {"furthest_move": "Zn by 0.52 Å", "move_over_0.5_Å": "1 Zn", "bonds_broken": "1 In–O and 1 Zn–O", "bonds_made": "2 In–O and 1 Zn–O"}, "atoms_within_3.5_Å_xyz": "O 0.00 0.00 0.00; Ga 0.42 1.40 1.45; Zn 1.53 -1.23 0.75; In -0.87 -0.72 -1.86; O -0.95 0.29 2.12; O 2.10 0.57 1.64; O 0.66 0.66 -2.58; O 0.38 2.84 0.20; O 2.13 -1.65 -1.08; O -1.95 1.25 -1.97; O 0.35 -2.41 1.83; Zn 2.37 -0.05 -2.06; O -1.62 -2.52 -1.02; In -0.26 2.64 -1.77; Zn -2.91 1.75 -0.39", "formation_energy_eV": {"r²SCAN": -0.31, "HSE06": 0.01, "DD-PBE0": -0.32, "HISS": -0.39, "HSE06, relaxed": -0.03}, "of_which_the_images'_correction_in_r²SCAN_eV": 0.1, "the_hole_as_it_relaxed_in_HSE06_directly,_with_that_method's_lengths_and_spins": {"its_anions": [{"atom": "O", "its_metals_(and_how_many_O_each_has)": "Ga at 2.12 Å (5 O), Zn at 2.15 Å (5 O), In at 2.19 Å (6 O)", "spin": 0.75}], "atoms_with_at_least_0.1_of_the_hole's_spin": [{"atom": "O", "its_metals_(and_how_many_O_each_has)": "Ga at 2.12 Å (5 O), Zn at 2.15 Å (5 O), In at 2.19 Å (6 O)", "spin": 0.75, "is_the_defect's_own_atom": true}, {"atom": "O", "its_metals_(and_how_many_O_each_has)": "Ga at 1.87 Å (5 O), In at 2.12 Å (6 O), In at 2.19 Å (6 O)", "spin": 0.18, "from_the_first_Å": 2.4, "is_the_defect's_own_atom": false}], "from_the_chosen_site_Å": 4.79, "from_the_other_charges'_forms_Å": {"0": 7.7, "−2": 0.6}, "film's_change": {"furthest_move": "Zn by 0.52 Å", "move_over_0.5_Å": "1 Zn", "bonds_broken": "1 In–O and 1 Zn–O", "bonds_made": "2 In–O and 1 Zn–O"}, "formation_energy_eV": {"HSE06, relaxed": -0.03}}}, {"charge": "−2", "starting_structures": "39", "it_is": "an oxide ion", "its_anions": [{"atom": "O", "its_metals_(and_how_many_O_each_has)": "Ga at 2.02 Å (5 O), Zn at 2.03 Å (5 O), Zn at 2.13 Å (4 O), In at 2.16 Å (6 O)", "Bader_charge_e": -1.29}], "from_the_chosen_site_Å": 4.78, "film's_change": {"furthest_move": "O by 0.56 Å", "move_over_0.5_Å": "2 O and 1 Zn", "bonds_broken": "2 In–O and 2 Zn–O", "bonds_made": "2 In–O and 1 Zn–O"}, "atoms_within_3.5_Å_xyz": "O 0.00 0.00 0.00; Ga -0.11 1.19 1.63; Zn 1.07 -1.40 1.01; Zn 1.61 -0.04 -1.40; In -1.28 -0.76 -1.56; O 0.09 0.60 -2.50; O 1.61 -1.92 -0.83; O 1.60 0.44 2.05; O -0.21 2.72 0.47; O -1.49 0.18 2.39; In -0.70 2.52 -1.54; O -2.45 1.17 -1.65; O -0.13 -2.50 2.14; O -2.08 -2.54 -0.70", "its_own_atoms'_wavenumbers_cm⁻¹": [530, 424, 325], "formation_energy_eV": {"r²SCAN": -1.0, "HSE06": -1.01, "DD-PBE0": -1.66, "HISS": -1.87, "HSE06, relaxed": -1.1}, "of_which_the_images'_correction_in_r²SCAN_eV": 0.41, "to_add_for_a_free_energy_eV": {"against": "0.2 bar of O₂", "100 °C": 0.39}}], "between_the_charges'_forms_in_r²SCAN_Å": {"0 and −1": 7.7, "0 and −2": 7.8, "−1 and −2": 0.6}, "levels_from_the_conduction_edge_eV": {"(0/−2)": {"r²SCAN": -0.79, "HSE06": -0.92, "DD-PBE0": -1.24, "HISS": -1.35, "HSE06, relaxed": -0.96}, "(0/−1)": {"r²SCAN": -0.89, "HSE06": -0.82, "DD-PBE0": -1.14, "HISS": -1.22, "HSE06, relaxed": -0.86}, "(−1/−2)": {"r²SCAN": -0.69, "HSE06": -1.02, "DD-PBE0": -1.34, "HISS": -1.48, "HSE06, relaxed": -1.07}}, "those_levels_over_the_valence_edge_eV": {"(0/−2)": {"r²SCAN": 0.29, "HSE06": 1.19, "DD-PBE0": 1.6, "HISS": 1.7, "HSE06, relaxed": 1.2}, "(0/−1)": {"r²SCAN": 0.2, "HSE06": 1.29, "DD-PBE0": 1.7, "HISS": 1.83, "HSE06, relaxed": 1.3}, "(−1/−2)": {"r²SCAN": 0.39, "HSE06": 1.09, "DD-PBE0": 1.5, "HISS": 1.56, "HSE06, relaxed": 1.09}}, "correlation_energy_U,_the_second_electron's_level_less_the_first's_eV": {"r²SCAN": 0.19, "HSE06": -0.2, "DD-PBE0": -0.2, "HISS": -0.26, "HSE06, relaxed": -0.21}, "stablest_of_these_charges_at_the_conduction_edge,_before_any_hop": {"r²SCAN": "−2", "HSE06": "−2", "DD-PBE0": "−2", "HISS": "−2", "HSE06, relaxed": "−2"}, "those_methods_agree_on_it": true, "note_on_the_runs": "A run of rough relaxations has up to four, with the time of all and the steps of the longest.", "run_times": ["rough r²SCAN relaxations of a search, in our DFT code, 36 runs (168 to 169 atoms): 68 to 1,958 s each on 4 vCPUs (AMD EPYC, Intel Xeon).", "relaxations with a learned potential, and not DFT, 2 runs (169 atoms): 7 to 8 s each on one shared H100.", "r²SCAN relaxation and single point, in our DFT code, 6 runs (168 to 169 atoms): 170 to 430 s each on 8 vCPUs (AMD EPYC, Intel Xeon).", "single points in HSE06, DD-PBE0, HISS, with the search for lower states, in our DFT code, 3 runs (169 atoms): 41 to 117 s each on one H100.", "HSE06 relaxation and single point, in our DFT code, 4 runs (169 atoms): 23 to 56 s each on one H100.", "r²SCAN force constants by finite differences, in our DFT code, 3 runs (168 to 169 atoms): 249 to 487 s each on 8 vCPUs (AMD EPYC).", "the molecule O₂ in each method, in our DFT code (2 atoms): 43 s on one H200.", "rough r²SCAN relaxations of a search, in our DFT code (168 atoms): 58 s on 8 vCPUs (AMD EPYC).", "r²SCAN relaxation and single point, in our DFT code (168 atoms): 18 s on one H200.", "single points in HSE06, DD-PBE0, HISS, with the search for lower states, in our DFT code (168 atoms): 40 s on one H200.", "HSE06 relaxation and single point, in our DFT code (168 atoms): 23 s on one H200.", "single points in r²SCAN, HSE06, DD-PBE0, HISS, with the search for lower states, in our DFT code (168 atoms): 125 s on one H100.", "single points in HSE06, with the search for lower states, in our DFT code (168 atoms): 44 s on one H200."]}